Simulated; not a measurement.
{"formula": "LaV2O6(IO3)", "space_group": "Pbcm", "property": "effective masses", "method": {"name": "r²SCAN without spin–orbit coupling or phonons, as the bare bands' conductivity masses, averaged over each edge's carriers at 300 K", "program": "The DFT code and BoltzTraP2 26.3.1"}, "notes": ["A carrier's mass is the harmonic mean over directions.", "The distance to the next band is the least at one k-point, among the states within 0.1 eV of the edge.", "Values are capped at 50 mₑ. A heavier mass is only rough, and the interpolation's noise can make it far too light.", "Coordinates of k are in the reciprocal axes of the conventional cell.", "The remaining notes are on the crystal's structure and ground state.", "In our tests on thirteen oxides of pentavalent V, the gap in r²SCAN was from 13% narrower than the measured one to 30% wider, and more often wider."], "caution": "Some of these results are doubtful; see the notes after them.", "structure": {"cell": {"a": 7.105, "b": 14.63, "c": 7.285}, "sites": [["La", "4d", 0.1521, 0.0485, 0.25], ["V", "4c", 0.4726, 0.25, 0], ["V", "4d", 0.1789, 0.7711, 0.25], ["I", "4d", 0.2961, 0.4421, 0.25], ["O", "4c", 0.7442, 0.25, 0], ["O", "4d", 0.0095, 0.6951, 0.25], ["O", "4d", 0.0833, 0.8735, 0.25], ["O", "4d", 0.4619, 0.7768, 0.25], ["O", "4d", 0.4773, 0.9953, 0.25], ["O", "8e", 0.1761, 0.5082, 0.0718], ["O", "8e", 0.3404, 0.1591, 0.0416]], "relaxed_in": "r²SCAN", "starting_structure": "a measured one from the Crystallography Open Database"}, "values": {"electron_mass_mₑ": 5.3, "electron_masses_by_direction_mₑ": {"along c": 1.8, "along a": "over 50", "along b": "over 50"}, "electron_density_of_states_mass_mₑ": 14, "effective_density_of_conduction_states_at_300_K_per_cm3": 1.3e+21, "conduction_bottom_at": "near k = (0.04, 0.08, 0.39)", "distance_to_the_next_conduction_band_eV": 0.0, "hole_mass_mₑ": 5.4, "hole_masses_by_direction_mₑ": {"along b": 2.9, "along a": 8.3, "along c": 11}, "hole_density_of_states_mass_mₑ": 5.3, "effective_density_of_valence_states_at_300_K_per_cm3": 3e+20, "valence_top_at": "Γ", "distance_to_the_next_valence_band_eV": 0.0}, "ground_state": {"method": "r²SCAN", "program": "dft", "energy_above_hull_meV_per_atom": 0, "magnetic_order": "none"}, "notes_on_the_results": {"notes": ["Electrons, whose edge lies at a point near k = (0.04, 0.08, 0.39): 1.84 mₑ along c, 71 along a and 100 along b, with a harmonic mean of 5.29. Their density-of-states mass, with all bands and valleys, is 13.7 mₑ. At the edge's own wavevector, the next band lies 0.01 eV higher. Among the states within 0.1 eV of the edge, that vertical distance falls to zero."], "on_the_method": {"known_error": "We have no test on bands as narrow as its electrons' and holes', whose masses depend strongly on the functional, and whose real carriers often hop as small polarons."}}, "run_times": {"this_property": ["r²SCAN single point with band energies, 7 runs (52 atoms, 18 k-points): from 10 s (bands at 2 k-points) to 2.4 min (bands at 320 k-points) on 16 vCPUs, summing to 9.6 min.", "BoltzTraP2, band interpolation and Boltzmann transport (52 atoms, 18 bands, 604 irreducible k-points): 9 s on 4 vCPUs (AMD EPYC).", "Together these used 2.6 vCPU-hours."]}}